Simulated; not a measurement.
{"formula": "Rb2HfIBr5", "space_group": "I4mm", "property": "spin–orbit splittings at the band edges", "method": {"name": "r²SCAN with spin–orbit coupling", "program": "dft", "known_error": "In our tests on 11 semiconductors with no atom heavier than tellurium, r²SCAN's split-off energies were typically 5% under the measured ones (in Carrier and Wei, arXiv:cond-mat/0403409), while its gaps are usually too narrow, and its spin splittings have had only one test against measurement (Sakano et al., arXiv:1205.3005)."}, "notes": ["The bands, and so the gap, were made self-consistent with spin–orbit coupling, with no atom moved.", "The remaining notes are on the crystal's structure and ground state.", "The gap of a halide in r²SCAN+rVV10 is typically 25 to 35% too narrow, by our tests.", "With spin–orbit coupling a gap in r²SCAN+rVV10 is usually too narrow, so it needn't be nearer the real one than the gap without."], "caution": "Some of these results are doubtful; see the notes after them.", "values": {"r²SCAN_gap_without_the_coupling_eV": 3.02, "r²SCAN_gap_with_the_coupling_eV": 2.72, "valence_top_at": "Γ", "conduction_bottom_at": "Γ", "valence_spin_splitting_meV": 0, "valence_spin_splitting_coefficient_α_eV_Å": "under 0.05", "conduction_split_off_energy_eV": 0.29, "conduction_spin_splitting_meV": 0, "conduction_spin_splitting_coefficient_α_eV_Å": "under 0.05"}, "structure": {"cell": {"a": 7.542, "c": 10.939}, "sites": [["Rb", "4b", 0, 0.5, 0], ["Hf", "2a", 0, 0, 0.2471], ["I", "2a", 0, 0, 0.5083], ["Br", "2a", 0, 0, 0.0088], ["Br", "8c", 0.2438, 0.2438, 0.2525]], "relaxed_in": "r²SCAN+rVV10", "starting_structure": "a calculated one from the Alexandria database"}, "ground_state": {"method": "r²SCAN+rVV10", "program": "dft", "energy_above_hull_meV_per_atom": 8, "magnetic_order": "none"}, "notes_on_the_results": {"notes": ["Without the coupling, the valence edge at Γ has three levels within 320 meV. With it, the second pair of levels there lies 197 meV lower than the first, and the third 590 meV lower. The closest fit to one threefold level has a split-off energy of 404 meV. That doesn't count as a value, since levels so far apart may be unrelated, and fit by chance.", "Without the coupling, the conduction edge at Γ has three levels within 111 meV. With it, the second pair of levels there lies 60 meV higher than the first, and the third 334 meV higher. That fits one threefold level which the crystal field has split, with a split-off energy of 288 meV, though the levels' orbitals weren't examined.", "Spins at the valence edge: the band's two branches lie within 1 meV of each other. Near Γ they have no splitting that is linear in k, or one with a coefficient under 0.05 eV Å. The fit gives about 0.030, which is too small to be resolved here.", "Spins at the conduction edge: the band's two branches lie within 1 meV of each other. Near Γ they have no splitting that is linear in k, or one with a coefficient under 0.05 eV Å. The fit gives about 0.034, which is too small to be resolved here."]}, "run_times": {"this_property": ["r²SCAN single point, 2 runs (9 atoms): 13 s (3×3×3 k-mesh) and 16 s (5×5×5 k-mesh) on 4 vCPUs (Intel Xeon).", "r²SCAN single point with band energies, 2 runs (9 atoms, 3×3×3 k-mesh): 10 s (bands at 3 k-points) and 24 s (bands at 42 k-points) on 4 vCPUs (Intel Xeon).", "r²SCAN+SOC single point with band energies (9 atoms, 3×3×3 k-mesh, with a search for the band edges over many further k-points): 14 s on 16 vCPUs (AMD EPYC).", "Together these used 7.9 vCPU-minutes."]}}